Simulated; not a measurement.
{"formula": "La3CuSn3", "space_group": "C2/m", "property": "plasma frequency and Fermi velocity", "method": {"name": "r²SCAN", "program": "The DFT code and BoltzTraP2 26.3.1", "known_error": "In our tests on 28 metals, its plasma frequencies missed the measured ones by 13% in the median and were mostly too high, most of all in the magnets Fe and FeSn, at 1.7 and 2.6 times the measured."}, "notes": ["BoltzTraP2 interpolated the bands from 2881 irreducible k-points. The sums over the Fermi surface are at 300 K, without spin–orbit coupling. The plasma frequency is Drude's, unscreened. All electrons are taken to have one mean free path λ, which isn't calculated. Correlations that make electrons heavier are left out."], "structure": {"cell": {"a": 11.809, "b": 4.678, "c": 15.536, "beta": 110.11}, "sites": [["La", "4i", 0.0341, 0, 0.3876], ["La", "4i", 0.0955, 0, 0.9198], ["La", "4i", 0.2461, 0, 0.2317], ["Cu", "4i", 0.2652, 0, 0.604], ["Sn", "4i", 0.3489, 0, 0.4552], ["Sn", "4i", 0.3725, 0, 0.9228], ["Sn", "4i", 0.4609, 0, 0.7603]], "relaxed_in": "r²SCAN", "starting_structure": "a calculated one from the Alexandria database"}, "values": {"plasma_frequency_eV": 1.52, "rms_fermi_velocity_1e5_m_per_s": 2.43, "resistivity_times_mean_free_path_1e-16_ohm_m2": 56.6, "lowest_plasma_frequency_eV": 1.26, "highest_plasma_frequency_eV": 1.83, "resistivity_times_mean_free_path_along_best_axis_1e-16_ohm_m2": 40.0, "resistivity_times_mean_free_path_along_worst_axis_1e-16_ohm_m2": 74.7}, "ground_state": {"method": "r²SCAN", "program": "dft", "energy_above_hull_meV_per_atom": 33, "magnetic_order": "none"}, "notes_on_the_results": {"notes": ["The plasma frequency is 1.83 eV at 9° from c, 1.41 at 9° from the normal to the bc plane and 1.26 along b, with a root mean square of 1.52. On their own k-mesh, these sums have 0.43 states per eV and atom at the Fermi level.", "The resistivity times λ is 40.0 × 10⁻¹⁶ Ω m² at 9° from c, 68.4 at 9° from the normal to the bc plane and 74.7 along b, with a harmonic mean of 56.6."]}, "run_times": {"this_property": ["r²SCAN single point with band energies, 11 runs (14 atoms, 120 k-points): from 26 s (bands at 157 k-points) to 3.6 min (bands at 961 k-points) on 16 vCPUs, summing to 16 min.", "BoltzTraP2, band interpolation and Boltzmann transport, 5 runs (14 atoms, 8 bands): from 2 s (64 irreducible k-points) to 38 s (2,881 irreducible k-points) on 4 vCPUs (Intel Xeon), summing to 52 s.", "Together these used 4.2 vCPU-hours."]}}